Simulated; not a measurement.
{"formula": "K2AuBi", "space_group": "Cmcm", "property": "surface energy and band edges", "of": {"face": "(1 0 0)", "termination": "K, with AuBi at 1.80 Å beneath it as cut"}, "method": {"name": "r²SCAN+rVV10 on a slab, with HSE06 for the band edges that are marked so", "program": "dft", "known_error": "In our tests on ten faces, ionisation energies were on average 0.4 eV off in HSE06 and 0.8 in r²SCAN, and up to 1.1 and 1.7 too low (MgO), and seven faces' affinities 0.3 and 0.4 eV off on average, and up to 0.9 and 1.2; the surface energy is untested."}, "notes": ["The band edges are the crystal's own, and leave out the face's states in the gap.", "The slab is bare and stoichiometric. A learned potential (PET-OMat) chose its cut and starting positions, from which r²SCAN+rVV10 relaxed it, with its middle held. A reconstruction may have been missed.", "The remaining notes are on the crystal's structure and ground state.", "With spin–orbit coupling a gap in r²SCAN+rVV10 is usually too narrow, so it needn't be nearer the real one than the gap without."], "caution": "Some of these results are doubtful; see the notes after them.", "structure": {"cell": {"a": 10.576, "b": 7.872, "c": 6.583}, "sites": [["K", "8g", 0.1702, 0.3214, 0.25], ["Au", "4a", 0, 0, 0], ["Bi", "4c", 0, 0.721, 0.25]], "relaxed_in": "r²SCAN+rVV10", "starting_structure": "a calculated one from the Materials Project", "slab": {"atoms": 32, "thickness_A": 21.2, "surface_cell": {"a": 6.58, "b": 7.87, "gamma": 90.0}}}, "values": {"surface_energy_J_per_m2": 0.28, "ionisation_energy_eV": 2.02, "electron_affinity_eV": 0.82, "ionisation_energy_hse06_eV": 2.14, "electron_affinity_hse06_eV": 0.69, "gap_at_face_eV": 0.97, "empty_surface_states_below_conduction_bottom_eV": 0.23, "tensile_surface_stress_averaged_over_directions_N_per_m": 0.4, "outer_atoms_move_out_from_slab_middle_A": {"K": -0.08}}, "ground_state": {"method": "r²SCAN+rVV10", "program": "dft", "energy_above_hull_meV_per_atom": 0, "magnetic_order": "none"}, "notes_on_the_results": {"notes": ["The lowest of the face's empty states lies only 1.05 eV under the vacuum level, and so may reach well outside the face.", "The cut breaks 7.7 K–Bi (3.58 Å) bonds per nm², besides 15.4 K–Au (4.10 Å) and 15.4 K–K (3.87 to 4.28 Å) contacts, for the two new faces together.", "The values leave out spin–orbit coupling, which takes the crystal's gap from 1.21 to 1.08 eV, and can move both band edges.", "The remaining notes are on the crystal's structure and ground state.", "Spin–orbit coupling narrows the gap in r²SCAN+rVV10 little, if at all. In our tests on such compounds of Pb, Bi or Po, that gap was typically 20 to 30% narrower than HSE06's, which may itself be too wide."]}, "run_times": {"this_property": ["The learned potential PET-OMat, first guess at the structure, which DFT may not use (8 atoms): 9 s on 4 vCPUs (AMD EPYC).", "The learned potential PET-OMat, screening and relaxations of candidate slabs, 3 runs (at most 128 atoms): from 41 s (1 face) to 5.5 min (14 faces) on 16 vCPUs (AMD EPYC), summing to 7.1 min.", "r²SCAN+rVV10 relaxation in a fixed cell, 5 runs (cell with vacuum): from 16 s (24 atoms, 9 k-points, 4 steps) to 89 s (40 atoms, 4 k-points, 8 steps) on 16 vCPUs (Intel Xeon), summing to 3.1 min.", "r²SCAN+rVV10 single point, 6 runs: from 17 s (24 atoms, 20 k-points, cell with vacuum) to 45 s (32 atoms, 16 k-points, cell with vacuum) on 16 vCPUs (Intel Xeon), summing to 3.4 min.", "r²SCAN+rVV10 single point, 4 runs: from 15 s (8 atoms, 4×4×4 k-mesh) to 36 s (24 atoms, 4 k-points, cell with vacuum) on 4 vCPUs (Intel Xeon), summing to 1.8 min.", "r²SCAN+rVV10 single point with band energies, 2 runs (32 atoms, bands at 16 k-points, cell with vacuum): 64 s (20 k-points) and 74 s (16 k-points) on 16 vCPUs (Intel Xeon).", "r²SCAN+rVV10 single point with band energies, 2 runs (8 atoms, bands at 1 k-point): 13 s (32 k-points) and 14 s (64 k-points) on 4 vCPUs (Intel Xeon).", "HSE06 single point with band energies (8 atoms, 64 k-points, bands at 2 k-points): 27 s on 16 vCPUs (AMD EPYC).", "HSE06 single point, 2 runs (24 atoms, cell with vacuum): 35 s (9 k-points) and 43 s (4 k-points) on 16 vCPUs.", "Together these used 4.9 vCPU-hours.", "These runs were for 3 cuts of its faces together."]}}